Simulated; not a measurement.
{"material": "amorphous Zr₀.₆Ti₀.₄O₂ on 4H-SiC", "family": "amorphous insulators on GaN and silicon carbide", "design": {"channel": "4H-SiC", "host": "Zr", "guest": "Ti", "share": 0.4, "nitrogen": 0}, "what": "one cell of amorphous Zr₀.₆Ti₀.₄O₂", "formula": "Ti14Zr21O70", "method": "Quenched from the melt with the learned potential PET-MAD, which also gave the vibrations, and relaxed with its cell in r²SCAN (our DFT code). The gap with vibrations is from one snapshot, so its difference from the gap at rest is noisy. A gap is at Γ. It passes over one filled level for every 20 anions, and up to as many empty ones that are spread over fewer than ten atoms. The optical permittivity is from r²SCAN in VASP.", "check_against_measurements": {"summary": "Barriers for holes were compared with 18 photoemission values from three groups, mostly of simple oxides on GaN. A change of insulator within one group's values was 0.63 eV off, against 1.03 eV for predicting no change, but among the metal oxides alone it was hardly better than predicting no change. Barriers for electrons failed the same check (1.6 eV off, no better than no change), and oxynitrides, the interface's own dipole and the other properties are unchecked.", "properties": {"barrier for holes": {"bar": "missed, with an error in a change of 0.63 eV, where 0.5 was allowed and predicting no change gives 1.03", "least_change_taken_as_resolved": "0.65 eV"}}, "failed": {"barrier for electrons": "an error in a change of 1.63 eV, against a bar of 0.50 and 1.60 for predicting no change"}}, "known_limit": "Against 12 measured cases on GaN and SiC, ten of this method's conduction edges were within about 0.8 eV, as often high as low. MgO's was about 3 eV too low, and that of an oxide of Al and Ti 1.5 eV too high. So a change in the barrier for electrons between insulators was no better than predicting none.", "caveats": ["By our own rule, a cell is partly crystallised if its cations' strongest Bragg peak is over half a perfect crystal's. Glassy ones have 0.15 to 0.4 of it, and some lie between.", "The hybrid's gaps of these glasses can miss those of real films by about 2 eV either way. Silica's is 9.9 eV against a measured 8.9 (Afanas'ev and Stesmans, 2000), and MgO's barriers on GaN are 2.3 eV for holes and 0.1 for electrons, against a measured 1.2 and 2.8 (Supardan and colleagues, 2019)."], "quench_ps": 14.4, "partly_crystallised": false, "density_g_cm3": 4.686, "optical_permittivity_zz": 4.886, "gap_ev": {"r2scan": 3.704, "hse06": 4.925, "dielectric_dependent_pbe0": 5.252, "dielectric_dependent_pbe0_with_vibrations": 4.677}, "cations": {"Ti": {"anions_around": 5.5, "median_bond_angstrom": 1.916}, "Zr": {"anions_around": 6.571, "median_bond_angstrom": 2.125}}, "largest_force_left_ev_angstrom": 0.022, "structure_from_learned_potential": {"lattice_angstrom": [[10.939, 0.0, 0.0], [0.0, 10.939, 0.0], [0.0, 0.0, 10.939]], "sites_fractional": [["Ti", 0.9283, 0.1186, 0.3168], ["O", 0.3293, 0.5821, 0.0245], ["O", 0.5635, 0.3619, 0.1533], ["Ti", 0.4361, 0.1902, 0.9495], ["O", 0.6593, 0.9847, 0.4672], ["O", 0.6467, 0.2103, 0.8546], ["O", 0.8142, 0.167, 0.0402], ["O", 0.8874, 0.9851, 0.4168], ["O", 0.2339, 0.88, 0.9995], ["O", 0.2839, 0.1126, 0.98], ["O", 0.102, 0.6472, 0.1769], ["O", 0.3924, 0.3544, 0.9778], ["O", 0.7531, 0.1667, 0.6095], ["O", 0.0528, 0.1696, 0.4194], ["Zr", 0.2909, 0.9771, 0.84], ["Ti", 0.2478, 0.9457, 0.366], ["Zr", 0.6903, 0.4915, 0.1592], ["O", 0.8262, 0.4037, 0.7789], ["Ti", 0.7907, 0.2714, 0.9198], ["Zr", 0.2032, 0.7688, 0.6378], ["O", 0.9856, 0.3619, 0.9681], ["Ti", 0.8685, 0.2968, 0.6449], ["Zr", 0.484, 0.7018, 0.34], ["O", 0.9877, 0.0204, 0.1878], ["O", 0.526, 0.581, 0.1974], ["O", 0.6208, 0.9751, 0.6993], ["O", 0.0349, 0.287, 0.6263], ["Zr", 0.9314, 0.6753, 0.1039], ["O", 0.0139, 0.7475, 0.6565], ["O", 0.2146, 0.6085, 0.5442], ["O", 0.1749, 0.8131, 0.4546], ["O", 0.752, 0.9805, 0.2143], ["Zr", 0.4321, 0.329, 0.5076], ["Ti", 0.1274, 0.1356, 0.5766], ["O", 0.8768, 0.7748, 0.2434], ["Zr", 0.3428, 0.5026, 0.8586], ["O", 0.1283, 0.8712, 0.7954], ["O", 0.4319, 0.1347, 0.7879], ["O", 0.0295, 0.0439, 0.9628], ["Zr", 0.4021, 0.439, 0.1595], ["Ti", 0.0288, 0.3909, 0.1249], ["O", 0.9881, 0.0415, 0.6172], ["Ti", 0.9771, 0.7837, 0.8258], ["Zr", 0.0012, 0.4917, 0.8331], ["Zr", 0.8094, 0.9739, 0.5967], ["Zr", 0.1614, 0.0206, 0.1042], ["O", 0.3651, 0.3489, 0.325], ["Zr", 0.8538, 0.9894, 0.0565], ["O", 0.1662, 0.1065, 0.7477], ["O", 0.6285, 0.8055, 0.2955], ["Zr", 0.1314, 0.6338, 0.3699], ["Zr", 0.4795, 0.9475, 0.5498], ["Ti", 0.5878, 0.1823, 0.7001], ["Zr", 0.1698, 0.4333, 0.5963], ["O", 0.8609, 0.6445, 0.7909], ["O", 0.2474, 0.2714, 0.5194], ["O", 0.2356, 0.1002, 0.2584], ["O", 0.7874, 0.1974, 0.3347], ["O", 0.0084, 0.5142, 0.6503], ["O", 0.7443, 0.6316, 0.0306], ["O", 0.4932, 0.1401, 0.5359], ["O", 0.6171, 0.7259, 0.7951], ["O", 0.9628, 0.6356, 0.4268], ["O", 0.6858, 0.5713, 0.6165], ["O", 0.8984, 0.4943, 0.1625], ["O", 0.7193, 0.5397, 0.3425], ["O", 0.014, 0.2588, 0.2167], ["O", 0.8268, 0.4055, 0.5276], ["Zr", 0.1856, 0.2815, 0.3224], ["O", 0.1284, 0.445, 0.4028], ["O", 0.3609, 0.4427, 0.6449], ["O", 0.4048, 0.8964, 0.3819], ["O", 0.1979, 0.3908, 0.1597], ["O", 0.0445, 0.641, 0.9291], ["O", 0.1772, 0.4418, 0.7984], ["O", 0.9267, 0.8259, 0.9921], ["O", 0.6819, 0.9178, 0.9956], ["O", 0.5993, 0.316, 0.4132], ["O", 0.8753, 0.9243, 0.7821], ["O", 0.54, 0.0899, 0.282], ["O", 0.3136, 0.6474, 0.2873], ["O", 0.2426, 0.0383, 0.5057], ["O", 0.5167, 0.0967, 0.0502], ["Ti", 0.7819, 0.8578, 0.3475], ["Zr", 0.4954, 0.6058, 0.6457], ["O", 0.1845, 0.8737, 0.2228], ["O", 0.5715, 0.3333, 0.6453], ["O", 0.721, 0.4127, 0.9822], ["O", 0.3337, 0.6619, 0.7471], ["Ti", 0.6047, 0.8808, 0.8469], ["O", 0.7944, 0.7997, 0.5227], ["Zr", 0.7036, 0.5607, 0.8579], ["Ti", 0.6733, 0.4584, 0.4722], ["Zr", 0.5691, 0.9539, 0.1559], ["Ti", 0.6371, 0.1458, 0.394], ["O", 0.5252, 0.514, 0.8177], ["O", 0.9, 0.185, 0.8015], ["O", 0.3407, 0.9028, 0.6686], ["O", 0.4998, 0.5258, 0.4704], ["Ti", 0.006, 0.0582, 0.7972], ["O", 0.4997, 0.756, 0.5342], ["O", 0.4521, 0.8979, 0.8898], ["Zr", 0.8749, 0.6324, 0.5807], ["Zr", 0.2761, 0.7384, 0.1151], ["O", 0.4371, 0.8175, 0.1591]]}, "structure_after_r2scan": {"lattice_angstrom": [[10.873, -0.114, 0.039], [-0.114, 10.992, 0.22], [0.039, 0.22, 10.993]], "sites_fractional": [["Ti", 0.929, 0.1208, 0.3182], ["O", 0.3336, 0.5877, 0.0255], ["O", 0.5615, 0.3573, 0.1476], ["Ti", 0.4418, 0.1928, 0.9454], ["O", 0.6612, 0.9873, 0.4688], ["O", 0.6328, 0.2125, 0.8595], ["O", 0.8089, 0.1491, 0.0385], ["O", 0.8928, 0.9823, 0.4194], ["O", 0.2351, 0.8852, 0.0011], ["O", 0.2825, 0.1167, 0.9727], ["O", 0.1041, 0.6647, 0.1782], ["O", 0.3893, 0.3542, 0.9755], ["O", 0.748, 0.1663, 0.6118], ["O", 0.044, 0.1816, 0.424], ["Zr", 0.2938, 0.9772, 0.8387], ["Ti", 0.25, 0.9559, 0.3656], ["Zr", 0.6931, 0.4836, 0.159], ["O", 0.8238, 0.3956, 0.7757], ["Ti", 0.7862, 0.2619, 0.9243], ["Zr", 0.2081, 0.7708, 0.6343], ["O", 0.9829, 0.3505, 0.9636], ["Ti", 0.8666, 0.294, 0.6469], ["Zr", 0.4885, 0.6923, 0.3334], ["O", 0.9941, 0.0255, 0.1926], ["O", 0.5277, 0.5732, 0.1983], ["O", 0.6228, 0.9727, 0.7045], ["O", 0.0354, 0.2906, 0.6371], ["Zr", 0.9345, 0.6728, 0.1006], ["O", 0.0166, 0.7481, 0.6525], ["O", 0.2146, 0.611, 0.545], ["O", 0.1805, 0.8134, 0.4508], ["O", 0.7533, 0.989, 0.228], ["Zr", 0.431, 0.3255, 0.504], ["Ti", 0.1237, 0.1389, 0.5804], ["O", 0.8744, 0.7966, 0.2168], ["Zr", 0.3409, 0.5094, 0.8632], ["O", 0.1342, 0.8588, 0.7967], ["O", 0.429, 0.1308, 0.7871], ["O", 0.0269, 0.0343, 0.9651], ["Zr", 0.402, 0.4356, 0.1554], ["Ti", 0.0291, 0.3873, 0.1159], ["O", 0.9764, 0.0537, 0.6215], ["Ti", 0.9802, 0.7774, 0.8217], ["Zr", 0.9969, 0.4858, 0.8282], ["Zr", 0.8068, 0.9717, 0.5979], ["Zr", 0.1663, 0.0282, 0.1031], ["O", 0.3631, 0.3497, 0.3234], ["Zr", 0.8607, 0.9709, 0.071], ["O", 0.1604, 0.1004, 0.7491], ["O", 0.6339, 0.8055, 0.307], ["Zr", 0.1329, 0.6397, 0.3716], ["Zr", 0.4888, 0.9393, 0.5506], ["Ti", 0.5851, 0.1796, 0.7001], ["Zr", 0.17, 0.4345, 0.5964], ["O", 0.8621, 0.636, 0.7863], ["O", 0.2439, 0.2716, 0.5201], ["O", 0.2308, 0.1117, 0.26], ["O", 0.791, 0.2022, 0.3388], ["O", 0.0074, 0.5156, 0.6457], ["O", 0.7426, 0.6246, 0.0337], ["O", 0.4924, 0.1375, 0.538], ["O", 0.631, 0.7294, 0.8133], ["O", 0.9578, 0.6527, 0.4185], ["O", 0.6837, 0.5723, 0.6089], ["O", 0.9047, 0.49, 0.1589], ["O", 0.7254, 0.5396, 0.3366], ["O", 0.0122, 0.2589, 0.2152], ["O", 0.8274, 0.406, 0.5276], ["Zr", 0.1795, 0.288, 0.3242], ["O", 0.1275, 0.4506, 0.4048], ["O", 0.3609, 0.4398, 0.6372], ["O", 0.4092, 0.9209, 0.383], ["O", 0.1957, 0.3968, 0.1576], ["O", 0.0373, 0.6285, 0.9328], ["O", 0.1772, 0.4489, 0.7975], ["O", 0.9257, 0.819, 0.983], ["O", 0.681, 0.9182, 0.0107], ["O", 0.5998, 0.3192, 0.4094], ["O", 0.8767, 0.9158, 0.7789], ["O", 0.5458, 0.102, 0.2809], ["O", 0.3128, 0.6501, 0.2892], ["O", 0.2205, 0.0356, 0.5071], ["O", 0.5061, 0.0904, 0.0516], ["Ti", 0.791, 0.8577, 0.3465], ["Zr", 0.4909, 0.5943, 0.6351], ["O", 0.2013, 0.8842, 0.2219], ["O", 0.5688, 0.331, 0.6421], ["O", 0.7289, 0.4079, 0.9833], ["O", 0.3384, 0.6599, 0.7415], ["Ti", 0.609, 0.8803, 0.8586], ["O", 0.7922, 0.8003, 0.5274], ["Zr", 0.7016, 0.5596, 0.8603], ["Ti", 0.6771, 0.4582, 0.4692], ["Zr", 0.571, 0.9601, 0.1678], ["Ti", 0.6383, 0.151, 0.3965], ["O", 0.5242, 0.5143, 0.8131], ["O", 0.8893, 0.1777, 0.8056], ["O", 0.3428, 0.9071, 0.6671], ["O", 0.5015, 0.522, 0.4621], ["Ti", 0.9972, 0.0555, 0.8008], ["O", 0.4884, 0.7502, 0.528], ["O", 0.4519, 0.8905, 0.8889], ["Zr", 0.8754, 0.6346, 0.5775], ["Zr", 0.2808, 0.7438, 0.1157], ["O", 0.4464, 0.8137, 0.167]]}, "run_times": ["r²SCAN and HSE06 on the channel's crystal in our DFT code (8 atoms): 8 s on 16 vCPUs (Intel Xeon).", "melt, quench and vibrations of the glass with PET-MAD, 6 runs (105 atoms): 2,204 to 2,506 s each on 4 vCPUs (AMD EPYC).", "r²SCAN relaxation of the glass in our DFT code, 6 runs (105 atoms): 229 to 558 s each on 16 vCPUs (AMD EPYC).", "levels of the glass in our DFT code, once with HSE06 and twice with dielectric-dependent PBE0, 6 runs (105 atoms): 241 to 384 s each on 16 vCPUs (AMD EPYC).", "melt and quench of the insulator on the channel with PET-MAD, 10 runs (270 atoms): 1,006 to 1,803 s each on 16 vCPUs (AMD EPYC, Intel Xeon).", "r²SCAN relaxation of the stack in our DFT code, 10 runs (366 atoms): 230 to 460 s each on 16 vCPUs (AMD EPYC, Intel Xeon)."]}